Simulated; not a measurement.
{"formula": "BaZrF6", "space_group": "P2_1/c", "property": "Bader charges", "method": {"name": "r²SCAN, with Bader's analysis of the density", "program": "our DFT code", "known_error": "In our tests on over 100 crystals, our DFT code's and VASP's mean charges of an element differed by 0.01 e in the median, and by about 0.3 e at most, in perchlorates, where our DFT code's match a calculation with all the electrons."}, "notes": ["A Bader charge is not an oxidation state: in a salt it's usually smaller, and in an alloy it also counts how the atoms share the space.", "Our own script averages the atoms' charges, and gives any maximum of the density on a bond between two like atoms of a non-metal or metalloid to those atoms.", "The remaining notes are on the crystal's structure and ground state.", "The gap of a halide in r²SCAN is typically 25 to 35% too narrow, by our tests."], "structure": {"cell": {"a": 6.527, "b": 9.502, "c": 9.199, "beta": 127.25}, "sites": [["Ba", "4e", 0.0892, 0.181, 0.3618], ["Zr", "4e", 0.3802, 0.5362, 0.6355], ["F", "4e", 0.0485, 0.0316, 0.8855], ["F", "4e", 0.1803, 0.719, 0.5302], ["F", "4e", 0.228, 0.04, 0.6777], ["F", "4e", 0.3371, 0.1551, 0.2106], ["F", "4e", 0.426, 0.6041, 0.8595], ["F", "4e", 0.483, 0.6234, 0.4707]], "relaxed_in": "r²SCAN", "starting_structure": "a measured one from the Crystallography Open Database"}, "values": {"mean_charges_e": {"Ba": 1.78, "Zr": 2.87, "F": -0.77}, "mean_basin_volumes_Å3": {"Ba": 23.4, "Zr": 9.5, "F": 13.4}}, "ground_state": {"method": "r²SCAN", "program": "our DFT code", "energy_above_hull_meV_per_atom": 0, "magnetic_order": "none"}, "run_times": {"this_property": ["Our DFT code, r²SCAN single point with Bader charges (32 atoms, 90 k-points): 18 s on 16 vCPUs (AMD EPYC)."]}}